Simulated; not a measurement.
{"formula": "Rb4P21I", "space_group": "Cmcm", "property": "spin–orbit splittings at the band edges", "method": {"name": "r²SCAN with spin–orbit coupling", "program": "dft", "known_error": "In our tests on 11 semiconductors with no atom heavier than tellurium, r²SCAN's split-off energies were typically 5% under the measured ones (in Carrier and Wei, arXiv:cond-mat/0403409), while its gaps are usually too narrow, and its spin splittings have had only one test against measurement (Sakano et al., arXiv:1205.3005)."}, "notes": ["The bands, and so the gap, were made self-consistent with spin–orbit coupling, with no atom moved.", "The crystal has an inversion, which with time reversal keeps every level twofold, so no band's spins are split.", "Coordinates of k are in the reciprocal axes of the conventional cell.", "The remaining notes are on the crystal's structure and ground state.", "The gap in r²SCAN+rVV10 is typically 20 to 30% too narrow, by our tests."], "values": {"r²SCAN_gap_without_the_coupling_eV": 1.39, "r²SCAN_gap_with_the_coupling_eV": 1.39, "valence_top_at": "zone-boundary point k = (0.5, 0.5, 0)", "conduction_bottom_at": "zone-boundary point k = (1, 0, 0)", "valence_spin_splitting_meV": 0, "valence_spin_splitting_coefficient_α_eV_Å": 0, "conduction_spin_splitting_meV": 0, "conduction_spin_splitting_coefficient_α_eV_Å": 0}, "structure": {"cell": {"a": 22.008, "b": 13.211, "c": 9.796}, "sites": [["Rb", "8e", 0.1204, 0, 0], ["Rb", "8g", 0.0846, 0.3351, 0.25], ["P", "4c", 0, 0.5423, 0.25], ["P", "8f", 0, 0.3512, 0.5858], ["P", "8g", 0.1728, 0.5562, 0.25], ["P", "8g", 0.2202, 0.223, 0.25], ["P", "8g", 0.2301, 0.061, 0.25], ["P", "16h", 0.0743, 0.2427, 0.6345], ["P", "16h", 0.1506, 0.3398, 0.5752], ["P", "16h", 0.2211, 0.2192, 0.5841], ["I", "4c", 0, 0.0906, 0.25]], "relaxed_in": "r²SCAN+rVV10", "starting_structure": "a measured one from the Crystallography Open Database"}, "ground_state": {"method": "r²SCAN+rVV10", "program": "dft", "energy_above_hull_meV_per_atom": 0, "magnetic_order": "none"}, "notes_on_the_results": {"notes": ["Without the coupling, neither edge is a threefold level that lies clear of the other bands, so no split-off energy is given."]}, "run_times": {"this_property": ["r²SCAN single point, 2 runs (52 atoms): 10 s (9 k-points) and 17 s (36 k-points) on 16 vCPUs (AMD EPYC).", "r²SCAN single point with band energies, 2 runs (52 atoms, 9 k-points): 24 s (bands at 21 k-points) and 29 s (bands at 32 k-points) on 16 vCPUs (AMD EPYC).", "r²SCAN+SOC single point with band energies (52 atoms, 9 k-points, with a search for the band edges over many further k-points): 55 s on 16 vCPUs (AMD EPYC).", "Together these used 36 vCPU-minutes."]}}